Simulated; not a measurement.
{"formula": "V2Mn2Ga", "space_group": "I4mm", "property": "magnetic ground state among collinear orders", "method": {"name": "r²SCAN", "program": "dft", "known_error": "On metals of V to Ni other than oxides and halides in our tests, it told rightly whether a magnet has a net moment or is an antiferromagnet in 82 of 96, made strong magnets' net moments 14% too large on average, and gave moments to 13 of 22 that have no magnetic order. Its competing phases and elements may have used any of our builds. Put on one zero, their energies agreed within 0.13 meV per atom in nine of ten, but about one magnetic run in fifty ended in another state."}, "notes": ["The moments are spins alone, and a site's is that within a sphere whose radius is about 0.4 of its atom's shortest bond.", "A label such as V1 counts that element's sites, in the structure's order.", "The polarisation is averaged over about 0.1 eV.", "Moments that are too large can reverse the polarisation's sign, as they do in iron.", "In our tests r²SCAN made most magnetic metals' net moments too large, a few by over half. A weak moment can be several times too large, and even a large one may not be real.", "r²SCAN's large moments on V or Mn made several metals' volumes over 5% too large in our tests."], "caution": "Some of these results are doubtful; see the notes after them.", "values": {"magnetic_order": "ferrimagnetic", "kind_of_order_is_decided_in_this_method": true, "net_moment_μB_per_formula_unit": 1.1, "magnetisation_T": 0.18, "site_moments_μB": {"V1": -2.09, "V2": -2.18, "Mn1": 3.27, "Mn2": 3.03, "Ga": -0.05}, "spin_polarisation_at_fermi_level_percent": 24, "list_of_orders": [{"order": "the ground state's order (spins opposed in all of the Mn1–V1 pairs at 2.58 Å, all of the Mn2–V1 pairs at 2.70 Å, none of the V1–V2 pairs at 2.92 Å and all of the Mn1–V2 pairs at 2.93 Å)", "energy_meV_per_magnetic_atom": 0}, {"order": "spins opposed in all of the Mn1–V1 pairs at 2.58 Å, all of the Mn2–V1 pairs at 2.70 Å, none of the V1–V2 pairs at 2.92 Å and none of the Mn1–V2 pairs at 2.93 Å", "energy_meV_per_magnetic_atom": 20}, {"order": "spins opposed in all of the Mn1–V1 pairs at 2.58 Å, none of the Mn2–V1 pairs at 2.70 Å, all of the V1–V2 pairs at 2.92 Å and all of the Mn1–V2 pairs at 2.93 Å", "energy_meV_per_magnetic_atom": 217}]}, "structure": {"cell": {"a": 3.129, "c": 14.352}, "sites": [["V", "2a", 0, 0, 0], ["V", "2a", 0, 0, 0.2036], ["Mn", "2a", 0, 0, 0.408], ["Mn", "2a", 0, 0, 0.608], ["Ga", "2a", 0, 0, 0.8064]], "relaxed_in": "r²SCAN", "starting_structure": "a calculated one from the Alexandria database"}, "ground_state": {"method": "r²SCAN", "program": "dft", "energy_above_hull_meV_per_atom": 30}, "notes_on_the_results": {"notes": ["By their coarse meshes of k-points, the list's energies can be several meV off.", "Spins are opposed in all of the Mn1–V1 pairs at 2.58 Å and in all of the Mn2–V2 pairs at 2.60 Å.", "This is the lowest state found from 31 collinear starts. The list's distances and energies, per V or Mn atom, are from rougher runs with fewer k-points, on the structure relaxed from parallel spins. Some spins of a parallel start turned over by themselves, so there is no relaxed parallel state to compare with. The list leaves out further states, from +223 up.", "It isn't a half-metal: the minority spin has a gap of 0.60 eV, but the Fermi level lies 0.05 eV below it."]}}